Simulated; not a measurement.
{"formula": "C26H22N4O10Zn2", "space_group": "P-1", "property": "electric field gradients and quadrupole couplings", "method": {"name": "r²SCAN+rVV10", "program": "dft", "known_error": "In our tests on 74 crystals, 83 quadrupole couplings of various elements lay typically 10% from the measured ones, and within 25% four times in five, though small ones can be far off."}, "notes": ["The gradients are for atoms at rest. Vzz is the tensor's principal value of largest size. A coupling is the size of eQVzz/h, for the isotope's tabulated quadrupole moment Q (Stone, IAEA, INDC(NDS)-0833, 2021). A site's number counts its element's sites in the structure's order.", "Our tests had no ²H, and no ¹⁴N in a molecule. Where water or a CH₃, NH₃ or NH₄ group turns, a measured coupling is an average, and can be far smaller.", "The remaining notes are on the crystal's structure and ground state.", "The gap in r²SCAN+rVV10 is typically 20 to 30% too narrow, by our tests."], "values": {"sites": {"N1": {"Vzz_1e21_V_per_m2": -4.3, "asymmetry": 0.65, "Vzz_axis": "at 52° to its shortest bond (to C)", "isotope": "14N", "quadrupole_coupling_size_MHz": 2.13, "highest_NQR_line_MHz": 1.94}, "N2": {"Vzz_1e21_V_per_m2": -4.6, "asymmetry": 0.18, "Vzz_axis": "at 87° to its shortest bond (to C)", "isotope": "14N", "quadrupole_coupling_size_MHz": 2.27, "highest_NQR_line_MHz": 1.81}, "H1": {"Vzz_1e21_V_per_m2": 2.85, "asymmetry": 0.09, "isotope": "2H", "quadrupole_coupling_size_MHz": 0.197, "highest_NQR_line_MHz": 0.152}, "H2": {"Vzz_1e21_V_per_m2": 2.83, "asymmetry": 0.11, "isotope": "2H", "quadrupole_coupling_size_MHz": 0.195, "highest_NQR_line_MHz": 0.152}, "H3": {"Vzz_1e21_V_per_m2": 2.66, "asymmetry": 0.1, "isotope": "2H", "quadrupole_coupling_size_MHz": 0.184, "highest_NQR_line_MHz": 0.142}, "H4": {"Vzz_1e21_V_per_m2": 2.91, "asymmetry": 0.04, "isotope": "2H", "quadrupole_coupling_size_MHz": 0.201, "highest_NQR_line_MHz": 0.153}, "H5": {"Vzz_1e21_V_per_m2": 2.7, "asymmetry": 0.07, "isotope": "2H", "quadrupole_coupling_size_MHz": 0.187, "highest_NQR_line_MHz": 0.143}, "H6": {"Vzz_1e21_V_per_m2": 2.69, "asymmetry": 0.09, "isotope": "2H", "quadrupole_coupling_size_MHz": 0.186, "highest_NQR_line_MHz": 0.143}, "H7": {"Vzz_1e21_V_per_m2": 2.61, "asymmetry": 0.08, "isotope": "2H", "quadrupole_coupling_size_MHz": 0.18, "highest_NQR_line_MHz": 0.139}, "H8": {"Vzz_1e21_V_per_m2": 2.73, "asymmetry": 0.1, "isotope": "2H", "quadrupole_coupling_size_MHz": 0.188, "highest_NQR_line_MHz": 0.146}, "H9": {"Vzz_1e21_V_per_m2": 2.93, "asymmetry": 0.04, "isotope": "2H", "quadrupole_coupling_size_MHz": 0.202, "highest_NQR_line_MHz": 0.154}, "H10": {"Vzz_1e21_V_per_m2": 2.93, "asymmetry": 0.07, "isotope": "2H", "quadrupole_coupling_size_MHz": 0.203, "highest_NQR_line_MHz": 0.155}, "H11": {"Vzz_1e21_V_per_m2": 2.68, "asymmetry": 0.09, "isotope": "2H", "quadrupole_coupling_size_MHz": 0.185, "highest_NQR_line_MHz": 0.143}, "Zn": {"Vzz_1e21_V_per_m2": -5.06, "asymmetry": 0.33, "isotope": "67Zn", "quadrupole_coupling_size_MHz": 14.9, "highest_NQR_line_MHz": 4.39}, "C1": {"Vzz_1e21_V_per_m2": -2.23, "asymmetry": 0.1}, "C2": {"Vzz_1e21_V_per_m2": -2.63, "asymmetry": 0.51}, "C3": {"Vzz_1e21_V_per_m2": 4.0, "asymmetry": 0.49}, "C4": {"Vzz_1e21_V_per_m2": 4.84, "asymmetry": 0.14}, "C5": {"Vzz_1e21_V_per_m2": 3.14, "asymmetry": 0.1}, "C6": {"Vzz_1e21_V_per_m2": 3.66, "asymmetry": 0.45}, "C7": {"Vzz_1e21_V_per_m2": -2.14, "asymmetry": 0.09}, "C8": {"Vzz_1e21_V_per_m2": 2.18, "asymmetry": 0.63}, "C9": {"Vzz_1e21_V_per_m2": 2.41, "asymmetry": 0.44}, "C10": {"Vzz_1e21_V_per_m2": 3.53, "asymmetry": 0.48}, "C11": {"Vzz_1e21_V_per_m2": -3.39, "asymmetry": 0.05}, "C12": {"Vzz_1e21_V_per_m2": 2.37, "asymmetry": 0.12}, "C13": {"Vzz_1e21_V_per_m2": 2.56, "asymmetry": 0.2}, "O1": {"Vzz_1e21_V_per_m2": -14.8, "asymmetry": 0.59, "isotope": "17O", "quadrupole_coupling_size_MHz": 9.16, "highest_NQR_line_MHz": 2.59}, "O2": {"Vzz_1e21_V_per_m2": -12.7, "asymmetry": 0.34, "isotope": "17O", "quadrupole_coupling_size_MHz": 7.83, "highest_NQR_line_MHz": 2.3}, "O3": {"Vzz_1e21_V_per_m2": 17.0, "asymmetry": 0.73, "isotope": "17O", "quadrupole_coupling_size_MHz": 10.5, "highest_NQR_line_MHz": 2.91}, "O4": {"Vzz_1e21_V_per_m2": -11.4, "asymmetry": 0.73, "isotope": "17O", "quadrupole_coupling_size_MHz": 7.05, "highest_NQR_line_MHz": 1.95}, "O5": {"Vzz_1e21_V_per_m2": 10.2, "asymmetry": 0.71, "isotope": "17O", "quadrupole_coupling_size_MHz": 6.33, "highest_NQR_line_MHz": 1.76}}}, "structure": {"cell": {"a": 8.038, "b": 8.299, "c": 10.092, "alpha": 101.07, "beta": 99.79, "gamma": 106.09}, "sites": [["N", "2i", 0.162, 0.2353, 0.4088], ["N", "2i", 0.2879, 0.0518, 0.4744], ["H", "2i", 0.071, 0.9545, 0.734], ["H", "2i", 0.0867, 0.8145, 0.3526], ["H", "2i", 0.0844, 0.8752, 0.9864], ["H", "2i", 0.113, 0.4392, 0.8968], ["H", "2i", 0.1699, 0.0716, 0.1221], ["H", "2i", 0.3007, 0.9306, 0.0958], ["H", "2i", 0.3648, 0.8533, 0.5356], ["H", "2i", 0.4161, 0.3242, 0.5567], ["H", "2i", 0.419, 0.2378, 0.7916], ["H", "2i", 0.4705, 0.2015, 0.2143], ["H", "2i", 0.4794, 0.0638, 0.6464], ["Zn", "2i", 0.1617, 0.467, 0.3902], ["C", "2i", 0.0527, 0.0701, 0.34], ["C", "2i", 0.1301, 0.9543, 0.3798], ["C", "2i", 0.2119, 0.5566, 0.68], ["C", "2i", 0.2029, 0.9821, 0.0449], ["C", "2i", 0.2421, 0.5382, 0.926], ["C", "2i", 0.2619, 0.5169, 0.1712], ["C", "2i", 0.3027, 0.2202, 0.489], ["C", "2i", 0.3129, 0.6138, 0.8276], ["C", "2i", 0.3392, 0.5923, 0.0639], ["C", "2i", 0.4252, 0.9891, 0.5386], ["C", "2i", 0.4276, 0.1993, 0.996], ["C", "2i", 0.4783, 0.7442, 0.8654], ["C", "2i", 0.5036, 0.7216, 0.102], ["O", "2i", 0.0497, 0.462, 0.6504], ["O", "2i", 0.1356, 0.3793, 0.1382], ["O", "2i", 0.2713, 0.0688, 0.9467], ["O", "2i", 0.2919, 0.6007, 0.5885], ["O", "2i", 0.3289, 0.6045, 0.2992]], "relaxed_in": "r²SCAN+rVV10", "starting_structure": "a measured one from the Crystallography Open Database"}, "ground_state": {"method": "r²SCAN+rVV10", "program": "dft", "energy_above_hull_meV_per_atom": 203, "magnetic_order": "none"}, "notes_on_the_results": {"notes": ["By Löwdin's projections, N1's p orbital along the axis of Vzz holds 1.54 electrons, and the two across it 1.25 each on average; N2's p orbital along the axis of Vzz holds 1.45 electrons, and the two across it 1.20 each on average. These counts move charge from anions to cations, so they compare only between sites with like neighbours, and to about 0.03 electron. In our tests such counts followed large changes of a gradient, but not always those of about 10%."]}, "run_times": {"this_property": ["r²SCAN+rVV10 single point with electric field gradients (64 atoms, 72 k-points): 40 s on 16 vCPUs (AMD EPYC).", "r²SCAN+rVV10 single point (64 atoms, 72 k-points): 57 s on 16 vCPUs (AMD EPYC).", "Together these used 26 vCPU-minutes."]}}